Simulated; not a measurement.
{"formula": "YAuPb", "space_group": "F-43m", "property": "orbital make-up of the electronic states", "method": {"name": "r²SCAN, with Löwdin's projections of the states", "program": "our DFT code", "known_error": "In our tests on 61 crystals, our DFT code and VASP agreed within 0.05 eV on a centre and 1 point on a share nine times in ten, but another choice of orbitals often changes a share by 10 to 60% of itself, and typically moves a centre by 0.1 eV, or by 0.3 for an early metal's d and 0.7 for a metal's p."}, "notes": ["Our DFT code projects the states on free atoms' orbitals, made orthogonal by Löwdin's method, and our own script averages over energy, so counts and shares are approximate.", "A shell's centre is the mean energy of the middle 80% of its filled states, over all its element's atoms, and its marks are the means around their 10% and 90% points. Its count includes its share of the bonds, so a formally empty shell has one too.", "Energies are from the Fermi level, and states are counted down to −12 eV, or −17 for Y 4d, Pb 6s and Pb 6p. A shell may have gaps between its marks, so its centre is a mean and needn't be a level. Weight in a distant band can pull a mark far out, and the centre too.", "Densities of states are of both spins, and are converged to about 5%, except beside narrow peaks and in dips. Those at the Fermi level are averaged over about 0.1 eV, so beside a steep edge they take in its tail.", "The rest of the states lies in shells that aren't named, such as most elements' outer s, or in no orbital, as between the atoms. Most metals' empty p shells aren't projected on, so their neighbours' counts and shares take in part of that weight.", "The d shell of Y is wide enough to take in part of the neighbours' states, so its weight in the filled states and at the Fermi level can be too high.", "These states are calculated without spin–orbit coupling, which would split Au 5d and Pb 6p."], "caution": "The crystal's structure or ground state is in some doubt; see the notes after the results.", "values": {"filled_shells": {"Y 4d": {"electrons_per_atom": 2.0, "centre_eV": -2.8, "lower_mark_eV": -7.2, "upper_mark_eV": -0.8}, "Au 5d": {"electrons_per_atom": 9.5, "centre_eV": -5.5, "lower_mark_eV": -5.9, "upper_mark_eV": -4.9}, "Pb 6s": {"electrons_per_atom": 1.6, "centre_eV": -9.16, "lower_mark_eV": -10.1, "upper_mark_eV": -4.2}, "Pb 6p": {"electrons_per_atom": 3.1, "centre_eV": -2.66, "lower_mark_eV": -5.9, "upper_mark_eV": -1.1}}, "states_at_the_fermi_level_per_eV_per_atom": 0.034, "mean_states_per_eV_per_atom_in_ranges_from_the_fermi_level": {"−1.5 to 0 eV": 0.49, "−0.3 to 0 eV": 0.059, "0 to 0.3 eV": 0.066, "0 to 1.5 eV": 0.4}, "shares_at_the_fermi_level_percent": {"Y 4d": 69, "Pb 6p": 20, "Au 5d": 4, "the rest": 7}, "states_at_the_fermi_level_per_eV_per_atom_of_its_element": {"Y 4d": 0.07, "Au 5d": 0.004, "Pb 6s": 0.0, "Pb 6p": 0.02}}, "structure": {"cell": {"a": 6.796}, "sites": [["Y", "4a", 0, 0, 0], ["Au", "4c", 0.25, 0.25, 0.25], ["Pb", "4b", 0.5, 0.5, 0.5]], "relaxed_in": "r²SCAN", "starting_structure": "a measured one from the Crystallography Open Database"}, "ground_state": {"method": "r²SCAN", "program": "our DFT code", "energy_above_hull_meV_per_atom": 0, "magnetic_order": "none"}, "notes_on_the_results": {"notes": ["Within 1.5 eV of the Fermi level the density of states, per eV and atom and averaged over about 0.1 eV, is highest (1.34) at −1.40 eV. It stays above half of that from −1.68 to −1.07 eV, which reaches beyond those 1.5 eV. Within 1.5 eV of the Fermi level it is lowest (0.027) at +0.05 eV.", "The remaining notes are on the crystal's structure and ground state.", "The ground state's bands, in r²SCAN, touch or overlap only slightly, and that functional can close a real gap.", "Spin–orbit coupling takes the ground state's density of states at the Fermi level from 0.03 to 0.07 per eV per atom."]}, "run_times": {"this_property": ["Our DFT code, r²SCAN single point with density of states (3 atoms, 9×9×9 k-mesh, 17×17×17 k-mesh for the density of states): 15 s on 4 vCPUs (AMD EPYC)."]}}